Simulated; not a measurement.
{"series": "The ions of HfF₄₋ₙClₙ, in the gas", "what_changes": "the number of F ligands that Cl replaces, n", "about": "These values are gathered from the members' own records, and the series may have further members that aren't given here. A pair of members is compared in the methods that have both. The methods disagree on it if two put it in opposite orders, each by more than any stated margin, and it's otherwise too close to tell if one is within that margin. Signs are counted likewise. A percentage is null where the mean size is within the margin. Agreement between methods doesn't show that they're right.", "quantities": [{"quantity": "the vertical ionisation energy, in eV", "methods_and_checks": ["Single points in PySCF, in a triple-zeta basis with diffuse functions (quadruple zeta for CCSD(T)), on ωB97X-D3(BJ) structures, with a shared spin–orbit shift and, unless the value is vertical, zero-point energy. A member may never have been made. The check that follows covers only the members that are marked as within it. On 24 measured vertical ionisation energies of transition metals' compounds (d⁰ and d¹⁰ halides and oxides, metallocenes and two carbonyls), ωB97M-V is off by a mean of 0.22 eV (2.3%), which passes the limit of 5% that was set beforehand, as do its trends."], "members": [{"member": "HfF4", "note": "ωB97M-V is 0.38 eV from CCSD(T) for this value, so the main value is unsure.", "ωB97M-V": 15.04, "PBE0-D3(BJ)": 14.44, "r²SCAN-D4": 13.82, "B2GP-PLYP-D3(BJ)": 14.96, "CCSD(T)": 15.42}, {"member": "HfF3Cl", "ωB97M-V": 12.64, "PBE0-D3(BJ)": 12.55, "r²SCAN-D4": 12.42, "B2GP-PLYP-D3(BJ)": 12.61, "CCSD(T)": 12.66}, {"member": "HfF2Cl2", "ωB97M-V": 12.3, "PBE0-D3(BJ)": 11.93, "r²SCAN-D4": 11.73, "B2GP-PLYP-D3(BJ)": 12.2, "CCSD(T)": 12.37}, {"member": "HfFCl3", "ωB97M-V": 12.07, "PBE0-D3(BJ)": 11.61, "r²SCAN-D4": 11.35, "B2GP-PLYP-D3(BJ)": 11.92, "CCSD(T)": 12.15}, {"member": "HfCl4", "ωB97M-V": 11.99, "PBE0-D3(BJ)": 11.47, "r²SCAN-D4": 11.15, "B2GP-PLYP-D3(BJ)": 11.83, "CCSD(T)": 12.06}], "agreement": {"margin": 0.05, "all methods": {"on_each_member's_sign": {"agree": 5, "disagree": 0}, "on_each_pair's_order": {"agree": 10, "disagree": 0}}, "PBE0-D3(BJ) against ωB97M-V": {"on_each_member's_sign": {"agree": 5, "disagree": 0}, "on_each_pair's_order": {"agree": 10, "disagree": 0}, "mean_difference": -0.408, "mean_absolute_difference_as_percent_of_the_mean_size": 3.2, "mean_absolute_difference_in_changes_between_members_as_percent_of_their_mean_size": 17.5}, "r²SCAN-D4 against ωB97M-V": {"on_each_member's_sign": {"agree": 5, "disagree": 0}, "on_each_pair's_order": {"agree": 10, "disagree": 0}, "mean_difference": -0.714, "mean_absolute_difference_as_percent_of_the_mean_size": 5.6, "mean_absolute_difference_in_changes_between_members_as_percent_of_their_mean_size": 34.0}, "B2GP-PLYP-D3(BJ) against ωB97M-V": {"on_each_member's_sign": {"agree": 5, "disagree": 0}, "on_each_pair's_order": {"agree": 10, "disagree": 0}, "mean_difference": -0.104, "mean_absolute_difference_as_percent_of_the_mean_size": 0.8, "mean_absolute_difference_in_changes_between_members_as_percent_of_their_mean_size": 4.9}, "CCSD(T) against ωB97M-V": {"on_each_member's_sign": {"agree": 5, "disagree": 0}, "on_each_pair's_order": {"agree": 10, "disagree": 0}, "mean_difference": 0.124, "mean_absolute_difference_as_percent_of_the_mean_size": 1.0, "mean_absolute_difference_in_changes_between_members_as_percent_of_their_mean_size": 10.9}}}, {"quantity": "the adiabatic ionisation energy, in eV", "methods_and_checks": ["Single points in PySCF, in a triple-zeta basis with diffuse functions (quadruple zeta for CCSD(T)), on ωB97X-D3(BJ) structures, with a shared spin–orbit shift and, unless the value is vertical, zero-point energy. A member may never have been made. Each ion has the lowest form that any start reached. Other isomers weren't searched for, and may lie lower. The check that follows covers only the members that are marked as within it. On 23 measured adiabatic ionisation energies of transition metals' compounds (small oxides, carbonyls, Cp compounds and three monofluorides), ωB97M-V is off by a mean of 0.22 eV (2.9%), which passes the limit of 5% that was set beforehand, as do its trends."], "members": [{"member": "HfF4", "ωB97M-V": 14.04, "PBE0-D3(BJ)": 13.87, "r²SCAN-D4": 13.72, "B2GP-PLYP-D3(BJ)": 14.25, "CCSD(T)": 14.34}, {"member": "HfF3Cl", "ωB97M-V": 12.06, "PBE0-D3(BJ)": 12.02, "r²SCAN-D4": 12.04, "B2GP-PLYP-D3(BJ)": 12.03, "CCSD(T)": 12.06}, {"member": "HfF2Cl2", "ωB97M-V": 11.57, "PBE0-D3(BJ)": 11.4, "r²SCAN-D4": 11.38, "B2GP-PLYP-D3(BJ)": 11.58, "CCSD(T)": 11.68}, {"member": "HfFCl3", "ωB97M-V": 11.5, "PBE0-D3(BJ)": 11.32, "r²SCAN-D4": 11.29, "B2GP-PLYP-D3(BJ)": 11.5, "CCSD(T)": 11.6}, {"member": "HfCl4", "ωB97M-V": 11.42, "PBE0-D3(BJ)": 11.23, "r²SCAN-D4": 11.2, "B2GP-PLYP-D3(BJ)": 11.41, "CCSD(T)": 11.51}], "agreement": {"margin": 0.05, "all methods": {"on_each_member's_sign": {"agree": 5, "disagree": 0}, "on_each_pair's_order": {"agree": 10, "disagree": 0}}, "PBE0-D3(BJ) against ωB97M-V": {"on_each_member's_sign": {"agree": 5, "disagree": 0}, "on_each_pair's_order": {"agree": 10, "disagree": 0}, "mean_difference": -0.15, "mean_absolute_difference_as_percent_of_the_mean_size": 1.2, "mean_absolute_difference_in_changes_between_members_as_percent_of_their_mean_size": 5.3}, "r²SCAN-D4 against ωB97M-V": {"on_each_member's_sign": {"agree": 5, "disagree": 0}, "on_each_pair's_order": {"agree": 10, "disagree": 0}, "mean_difference": -0.192, "mean_absolute_difference_as_percent_of_the_mean_size": 1.6, "mean_absolute_difference_in_changes_between_members_as_percent_of_their_mean_size": 10.9}, "B2GP-PLYP-D3(BJ) against ωB97M-V": {"on_each_member's_sign": {"agree": 5, "disagree": 0}, "on_each_pair's_order": {"agree": 10, "disagree": 0}, "mean_difference": 0.036, "mean_absolute_difference_as_percent_of_the_mean_size": 0.4, "mean_absolute_difference_in_changes_between_members_as_percent_of_their_mean_size": 8.6}, "CCSD(T) against ωB97M-V": {"on_each_member's_sign": {"agree": 5, "disagree": 0}, "on_each_pair's_order": {"agree": 10, "disagree": 0}, "mean_difference": 0.12, "mean_absolute_difference_as_percent_of_the_mean_size": 1.0, "mean_absolute_difference_in_changes_between_members_as_percent_of_their_mean_size": 10.7}}}, {"quantity": "the adiabatic electron affinity, in eV", "methods_and_checks": ["Single points in PySCF, in a triple-zeta basis with diffuse functions (quadruple zeta for CCSD(T)), on ωB97X-D3(BJ) structures, with a shared spin–orbit shift and, unless the value is vertical, zero-point energy. A member may never have been made. Each ion has the lowest form that any start reached. Other isomers weren't searched for, and may lie lower. The check that follows covers only the members that are marked as within it. On 36 measured adiabatic electron affinities of transition metals' compounds (mostly oxides and carbonyls, with only two halides), ωB97M-V is off by a mean of 0.20 eV (9.8%), which passes the limit of 12% that was set beforehand, as do its trends."], "members": [{"member": "HfF4", "ωB97M-V": 0.38, "PBE0-D3(BJ)": 0.41, "r²SCAN-D4": 0.43, "B2GP-PLYP-D3(BJ)": 0.4, "CCSD(T)": 0.41}, {"member": "HfF3Cl", "ωB97M-V": 0.62, "PBE0-D3(BJ)": 0.63, "r²SCAN-D4": 0.65, "B2GP-PLYP-D3(BJ)": 0.62, "CCSD(T)": 0.64}, {"member": "HfF2Cl2", "ωB97M-V": 0.83, "PBE0-D3(BJ)": 0.82, "r²SCAN-D4": 0.83, "B2GP-PLYP-D3(BJ)": 0.79, "CCSD(T)": 0.83}, {"member": "HfFCl3", "ωB97M-V": 1.01, "PBE0-D3(BJ)": 0.98, "r²SCAN-D4": 0.99, "B2GP-PLYP-D3(BJ)": 0.94, "CCSD(T)": 1.0}, {"member": "HfCl4", "ωB97M-V": 1.18, "PBE0-D3(BJ)": 1.12, "r²SCAN-D4": 1.12, "B2GP-PLYP-D3(BJ)": 1.07, "CCSD(T)": 1.14}], "agreement": {"margin": 0.05, "all methods": {"on_each_member's_sign": {"agree": 5, "disagree": 0}, "on_each_pair's_order": {"agree": 10, "disagree": 0}}, "PBE0-D3(BJ) against ωB97M-V": {"on_each_member's_sign": {"agree": 5, "disagree": 0}, "on_each_pair's_order": {"agree": 10, "disagree": 0}, "mean_difference": -0.012, "mean_absolute_difference_as_percent_of_the_mean_size": 3.5, "mean_absolute_difference_in_changes_between_members_as_percent_of_their_mean_size": 11.1}, "r²SCAN-D4 against ωB97M-V": {"on_each_member's_sign": {"agree": 5, "disagree": 0}, "on_each_pair's_order": {"agree": 10, "disagree": 0}, "mean_difference": 0.0, "mean_absolute_difference_as_percent_of_the_mean_size": 4.0, "mean_absolute_difference_in_changes_between_members_as_percent_of_their_mean_size": 13.6}, "B2GP-PLYP-D3(BJ) against ωB97M-V": {"on_each_member's_sign": {"agree": 5, "disagree": 0}, "on_each_pair's_order": {"agree": 10, "disagree": 0}, "mean_difference": -0.04, "mean_absolute_difference_as_percent_of_the_mean_size": 6.0, "mean_absolute_difference_in_changes_between_members_as_percent_of_their_mean_size": 16.6}, "CCSD(T) against ωB97M-V": {"on_each_member's_sign": {"agree": 5, "disagree": 0}, "on_each_pair's_order": {"agree": 10, "disagree": 0}, "mean_difference": 0.0, "mean_absolute_difference_as_percent_of_the_mean_size": 2.5, "mean_absolute_difference_in_changes_between_members_as_percent_of_their_mean_size": 8.5}}}, {"quantity": "the peak of the total cross section for ionisation by electrons, in Å²", "methods_and_checks": ["The binary-encounter-Bethe (BEB) model, on PySCF's Hartree–Fock orbitals with its threshold moved to DFT's ionisation energy, or on G₀W₀'s levels from ωB97X-D3(BJ). Both have core potentials beyond Ne. On 1 measured peak cross section of a transition metal's compound, BEB on Hartree–Fock's levels is off by 0.30 Å² (2.0%), but that is too few to judge."], "members": [{"member": "HfF4", "BEB on Hartree–Fock's levels": 7.08, "BEB on G₀W₀'s levels": 8.18}, {"member": "HfF3Cl", "BEB on Hartree–Fock's levels": 8.72, "BEB on G₀W₀'s levels": 10.1}, {"member": "HfF2Cl2", "BEB on Hartree–Fock's levels": 10.6, "BEB on G₀W₀'s levels": 12.2}, {"member": "HfFCl3", "BEB on Hartree–Fock's levels": 12.8, "BEB on G₀W₀'s levels": 14.5}, {"member": "HfCl4", "BEB on Hartree–Fock's levels": 15.4, "BEB on G₀W₀'s levels": 17.0}], "agreement": {"BEB on G₀W₀'s levels against BEB on Hartree–Fock's levels": {"on_each_member's_sign": {"agree": 5, "disagree": 0}, "on_each_pair's_order": {"agree": 10, "disagree": 0}, "mean_difference": 1.48, "mean_absolute_difference_as_percent_of_the_mean_size": 13.5, "mean_absolute_difference_in_changes_between_members_as_percent_of_their_mean_size": 6.9}}}, {"quantity": "the mean static electronic polarisability, in Å³", "methods_and_checks": ["ωB97M-V without its VV10 term, in PySCF, with all electrons in x2c-TZVPPall and diffuse functions. The polarisability is the electronic part alone, from the dipole in small static fields. The check that follows covers only the members that are marked as within it. On 16 measured polarisabilities (of hydrides, halides, three metallocenes and OsO4), ωB97M-V is off by a mean of 0.31 Å³ (3.6%), which passes the limit of 6% that was set beforehand, as do its trends."], "members": [{"member": "HfF4", "ωB97M-V": 5.09}, {"member": "HfF3Cl", "ωB97M-V": 7.26}, {"member": "HfF2Cl2", "ωB97M-V": 9.46}, {"member": "HfFCl3", "ωB97M-V": 11.7}, {"member": "HfCl4", "ωB97M-V": 13.9}]}]}